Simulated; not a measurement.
{"material": "amorphous Sn₄₀Zn₃₆In₂₄ oxide", "nominal_atomic_percent": {"In": 9.52, "O": 60.32, "Sn": 15.87, "Zn": 14.29}, "how_its_cells_were_made": "The learned potential PET-MAD-S 1.6 cooled 6 melts of about 101 atoms (starting temperature 3500 to 4000 K) at 77 to 87 K/ps, with its pressure corrected to DFT's, to 45% of their starting temperature, and then to 300 K in a few ps. VASP, in r²SCAN+rVV10 without spin, then relaxed each glass's atoms and volume at 0 K. Springs kept the hot anions from pairing. So fast a quench leaves more disorder than a real glass has, and the composition may really crystallise or unmix.", "cell": "Number 3 of 6. One cell's values scatter about the glass's.", "atoms_in_the_cell": {"In": 10, "O": 61, "Sn": 16, "Zn": 14}, "structure": {"method": "A learned potential's quench, last relaxed in r²SCAN+rVV10 by our DFT code.", "cubic_cell_side_angstrom": 10.781, "positions_angstrom": {"In": [[9.05, 10.36, 1.98], [9.75, 6.21, 8.88], [9.82, 0.81, 5.61], [5.95, 7.6, 3.65], [2.15, 1.77, 6.58], [0.29, 5.6, 6.12], [5.44, 5.16, 0.35], [2.14, 4.93, 1.28], [3.86, 4.62, 6.36], [4.25, 2.62, 2.28]], "O": [[3.01, 8.55, 8.59], [3.6, 9.56, 1.01], [1.76, 1.15, 1.46], [1.51, 9.27, 4.11], [6.38, 8.46, 1.72], [1.64, 7.46, 6.0], [1.65, 8.11, 0.13], [2.0, 6.86, 2.59], [9.26, 1.89, 1.65], [9.99, 10.41, 3.9], [4.61, 0.66, 2.4], [10.33, 9.76, 6.73], [5.22, 1.17, 8.09], [9.21, 7.94, 2.45], [7.14, 0.24, 1.99], [5.79, 3.93, 6.59], [6.21, 3.48, 1.58], [8.64, 7.99, 8.56], [5.28, 3.26, 4.16], [5.74, 3.95, 9.42], [7.55, 10.26, 7.87], [2.6, 10.58, 7.07], [0.56, 2.47, 9.65], [0.06, 1.91, 6.94], [2.01, 3.91, 5.86], [6.93, 6.49, 10.4], [5.32, 0.72, 5.48], [7.22, 8.57, 5.09], [2.87, 3.98, 2.9], [3.16, 2.98, 8.05], [1.3, 5.28, 10.21], [4.26, 8.83, 3.85], [0.68, 7.27, 8.31], [7.94, 3.22, 4.25], [8.98, 1.07, 9.39], [8.74, 4.22, 9.61], [8.49, 4.91, 2.27], [5.92, 1.29, 10.62], [9.75, 6.67, 0.2], [0.34, 9.87, 1.56], [4.16, 6.45, 5.2], [0.12, 2.03, 3.97], [2.51, 1.14, 4.49], [5.57, 9.38, 9.82], [5.43, 5.91, 2.38], [7.85, 2.72, 7.5], [3.19, 0.56, 9.79], [0.19, 3.95, 1.59], [5.1, 9.09, 6.99], [6.28, 6.55, 7.63], [7.25, 6.08, 4.4], [7.82, 0.8, 5.43], [10.6, 4.78, 4.21], [0.55, 10.02, 9.24], [0.11, 4.53, 7.88], [8.62, 5.49, 7.18], [8.63, 9.44, 0.06], [9.76, 7.1, 5.36], [3.68, 6.29, 0.19], [3.67, 3.42, 0.33], [3.4, 5.89, 7.98]], "Sn": [[9.76, 2.77, 8.47], [6.62, 4.54, 3.27], [6.62, 10.09, 6.13], [9.29, 9.87, 8.91], [4.23, 10.19, 8.44], [9.62, 3.36, 3.1], [1.14, 0.27, 3.21], [6.55, 2.38, 5.53], [7.05, 4.63, 8.06], [2.72, 7.64, 4.34], [1.3, 9.04, 7.48], [5.53, 10.26, 0.97], [8.03, 7.65, 0.79], [1.85, 10.22, 0.12], [2.35, 6.81, 9.44], [4.4, 2.34, 9.57]], "Zn": [[7.07, 1.16, 8.84], [0.24, 7.79, 1.45], [9.17, 6.32, 3.67], [1.52, 3.48, 4.07], [1.69, 3.88, 8.93], [10.46, 8.74, 4.83], [6.65, 7.97, 8.94], [0.26, 2.18, 0.68], [7.84, 6.99, 6.19], [9.49, 4.75, 0.54], [7.32, 1.97, 1.11], [4.52, 7.24, 7.05], [3.34, 7.76, 1.38], [4.11, 0.0, 4.14]]}}, "density": {"method": "The volume that VASP's r²SCAN+rVV10 gave after the learned potential's quench.", "known_error": "It was 4% from the measured density (root mean square) in 45 oxide glasses and dense films.", "g_per_cm3": 6.54}, "thermal_conductivity": {"method": "Calculated by the harmonic theory of Allen and Feldman, in r²SCAN+rVV10 without spin, by our plane-wave PAW DFT code. That relaxed the cell's atoms again at its volume, to 0.003 eV/Å, and found its force constants by perturbation theory, at 500 eV and Γ. They were interpolated to 4×4×4 wavevectors, with the long-ranged forces of the Born charges. A mode's diffusivity sums its couplings to the others by the heat flux, and we gave that sum's delta function a Gaussian's standard deviation of 0.99 meV, which is four spacings of the lower half of the modes. The modes have Bose–Einstein statistics, and the structure is frozen at every temperature. Anharmonicity, the long free paths of sound waves, any electrons' heat and a film's interfaces are left out.", "known_error": "It usually reads low, and it failed its check on films. For about 55 bulk oxide glasses at room temperature, it gave a median 0.8 of the measured value, and 0.65 to 1.1 for eight in ten. About a quarter of those were measured as diffusivities, which we multiplied by our own heat capacities. For 19 oxide and nitride films the median was 0.8 too, but that range was 0.5 to 1.6, and it predicted the changes between one laboratory's films no better than assuming none. In–Zn and In–Ga–Zn oxides read 0.45 to 0.75, and no oxide of Hf or Zr could be checked. Other temperatures are nearly unchecked, and the cold values can be much lower still, as Si₃N₄'s was at 100 K.", "at_300_k_w_per_m_k": 0.812, "along_x_y_and_z_at_300_k_w_per_m_k": [0.807, 0.885, 0.743], "by_temperature_w_per_m_k": {"100 K": 0.45, "150 K": 0.593, "200 K": 0.693, "250 K": 0.763, "300 K": 0.812, "400 K": 0.871, "500 K": 0.903, "600 K": 0.922}}, "dielectric_response": {"method": "Perturbation theory in r²SCAN+rVV10 by our DFT code, on a shifted 2×2×2 mesh, with the ions' part from the harmonic modes at Γ. One soft mode can dominate that part in a cell.", "known_error": "These weren't themselves checked against measurements. In 356 oxide cells both constants were a median 2% above those of a method in VASP, whose static constant erred by about 25% against measured oxides. That one was 1.6 to 1.8 times too high for five of nine films with much La or Zr, and only 0.4 to 0.6 of the four highest measured constants, those of Nb₂O₅, SrTa₂O₆, LaLuO₃ and a bismuth borate.", "electronic_dielectric_constant": 4.47, "static_dielectric_constant": 15.1, "mean_born_charges_e": {"In": 3.36, "O": -2.11, "Sn": 4.04, "Zn": 2.16}}, "run_times": ["r²SCAN+rVV10 relaxation, perturbation theory with a field and Allen–Feldman sums in our DFT code (101 atoms): 635 s on 16 vCPUs (AMD EPYC)."]}